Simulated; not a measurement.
{"formula": "KAuIn3", "space_group": "I4mm", "property": "relaxed structure and formation energy", "method": {"name": "r²SCAN", "program": "dft", "known_error": "On alloys and other crystals with few anions or none in our tests, it missed measured formation enthalpies by 0.05 eV per atom and volumes by 1.5% on average. Its competing phases and elements may have used any of our builds. Put on one zero, their energies agreed within 0.13 meV per atom in nine of ten, but about one magnetic run in fifty ended in another state."}, "notes": ["A learned potential took the relaxation's first steps, and DFT finished it. No distortion of lower symmetry was looked for, except any that an order of spins or orbitals brings, so the crystal may be unstable against one.", "The values with spin–orbit coupling rest on a further run, with no atom moved. All the others leave it out.", "The hull is built from a list of measured and predicted phases of these elements, in the same method. Most of those were relaxed by a learned potential and then loosely by DFT, which in a few left the potential's cell as it was.", "In our tests the cohesive energies of 22 transition metals missed by 0.4 eV per atom on average, and a compound carries its elements' errors in proportion.", "The states at the Fermi level are averaged over about 0.1 eV.", "A label such as In1 counts that element's sites, in the structure's order.", "The formation energy is relative to bcc K, fcc Au and tetragonal In.", "Our list of phases has no other structure of this formula, so none was compared."], "structure": {"cell": {"a": 4.802, "c": 12.037}, "sites": [["K", "2a", 0, 0, 0], ["Au", "2a", 0, 0, 0.381], ["In", "2a", 0, 0, 0.6073], ["In", "4b", 0, 0.5, 0.2601]], "relaxed_in": "r²SCAN", "before_relaxation": {"source": "a calculated one from the Alexandria database", "space_group": "I4mm", "cell": {"a": 4.786, "c": 12.467}, "sites": [["K", "2a", 0, 0, 0], ["Au", "2a", 0, 0, 0.3866], ["In", "2a", 0, 0, 0.6077], ["In", "4b", 0, 0.5, 0.2621]]}}, "values": {"formation_energy_eV_per_atom": -0.305, "energy_above_hull_meV_per_atom": 12, "cohesive_energy_eV_per_atom": 2.6, "band_gap_eV": 0.0, "states_at_fermi_level_per_eV_per_atom": 0.44, "unenhanced_sommerfeld_coefficient_mJ_per_K2_per_mol_of_atoms": 1.05, "density_g_per_cm3": 6.95, "volume_Å3_per_atom": 27.75, "magnetic_order": "none", "formation_energy_with_spin_orbit_eV_per_atom": -0.309, "band_gap_with_spin_orbit_eV": 0.0, "states_at_fermi_level_with_spin_orbit_per_eV_per_atom": 0.44, "dimensions_of_bonding": 3, "is_polar": true, "nearest_neighbours_Å": {"Au–In": 2.72, "K–In": 3.63}, "neighbours": {"K": "12 In (4 at 3.63, 4 at 3.76 and 4 at 3.95 Å) and 4 Au at 3.68 Å", "Au": "5 In (1 at 2.72 and 4 at 2.81 Å) and 4 K at 3.68 Å", "In1": "1 Au at 2.72 Å, 4 In at 3.02 Å and 4 K at 3.63 Å", "In2": "2 Au at 2.81 Å, 6 In (2 at 3.02 and 4 at 3.40 Å) and 4 K (2 at 3.76 and 2 at 3.95 Å) [distorted cuboctahedron]"}, "lowest_mixture_of_other_formulas": [{"formula": "KAuIn2", "space_group": "Cmcm", "share_of_atoms": 0.6, "formation_energy_eV_per_atom": -0.346, "structure_is_by_analogy": true}, {"formula": "KIn4", "space_group": "I4/mmm", "share_of_atoms": 0.25, "formation_energy_eV_per_atom": -0.25, "structure_is_from": "the Materials Project"}, {"formula": "AuIn2", "space_group": "Fm-3m", "share_of_atoms": 0.15, "formation_energy_eV_per_atom": -0.312, "structure_is_from": "the Materials Project"}], "energy_above_that_mixture_meV_per_atom": 12}, "notes_on_the_results": {"notes": ["The relaxed crystal is itself among the listed phases, one from Alexandria.", "No moments survive from a start with parallel spins."]}, "run_times": {"relaxation_and_ground_state": ["The learned potential PET-MAD, first guess at the structure, which DFT may not use (5 atoms): 9 s on 4 vCPUs (AMD EPYC).", "r²SCAN single point, 4 runs (5 atoms): from 4 s (75 k-points, spin-polarised) to 9 s (800 k-points) on 4 vCPUs (AMD EPYC), summing to 22 s.", "r²SCAN relaxation (5 atoms, 256 k-points, 5 steps): 9 s on 4 vCPUs (AMD EPYC).", "r²SCAN relaxation (5 atoms, 800 k-points, 4 steps): 10 s on 16 vCPUs (Intel Xeon).", "r²SCAN single point with band energies (5 atoms, 400 k-points, bands at 153 k-points): 12 s on 4 vCPUs (AMD EPYC).", "r²SCAN single point with density of states (5 atoms, 147 k-points, 1,176-point k-mesh for the density of states): 10 s on 4 vCPUs (AMD EPYC).", "r²SCAN+SOC single point with density of states (5 atoms, 147 k-points, 1,176-point k-mesh for the density of states): 12 s on 16 vCPUs (Intel Xeon).", "Together these used 10 vCPU-minutes."]}}